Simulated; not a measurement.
{"formula": "MoRu3P2", "space_group": "Pmc2_1", "property": "electric field gradients and quadrupole couplings", "method": {"name": "r²SCAN", "program": "dft", "known_error": "In our tests on 74 crystals, 83 quadrupole couplings of various elements lay typically 10% from the measured ones, and within 25% four times in five, though small ones can be far off."}, "notes": ["The gradients are for atoms at rest. Vzz is the tensor's principal value of largest size. A coupling is the size of eQVzz/h, for the isotope's tabulated quadrupole moment Q (Stone, IAEA, INDC(NDS)-0833, 2021). A site's number counts its element's sites in the structure's order."], "caution": "Some of these results are doubtful; see the notes after them.", "structure": {"cell": {"a": 3.893, "b": 6.818, "c": 6.002}, "sites": [["Mo", "2a", 0, 0.0879, 0], ["Ru", "2a", 0, 0.3243, 0.3815], ["Ru", "2b", 0.5, 0.1804, 0.665], ["Ru", "2b", 0.5, 0.4055, 0.0533], ["P", "2a", 0, 0.3614, 0.7671], ["P", "2b", 0.5, 0.137, 0.2838]], "relaxed_in": "r²SCAN", "starting_structure": "a calculated one from the Alexandria database"}, "values": {"sites": {"Mo": {"Vzz_1e21_V_per_m2": -13.5, "asymmetry": 0.45, "Vzz_axis": "towards a neighbouring P", "isotope": "95Mo", "quadrupole_coupling_size_MHz": 7.17, "highest_NQR_line_MHz": 2.07}, "Ru1": {"Vzz_1e21_V_per_m2": -0.96, "asymmetry": 0.99, "isotope": "101Ru", "quadrupole_coupling_size_MHz": 10.7, "highest_NQR_line_MHz": 2.84}, "Ru2": {"Vzz_1e21_V_per_m2": -3.07, "asymmetry": 0.47, "isotope": "101Ru", "quadrupole_coupling_size_MHz": 34.2, "highest_NQR_line_MHz": 9.86}, "Ru3": {"Vzz_1e21_V_per_m2": -7.67, "asymmetry": 0.93, "isotope": "101Ru", "quadrupole_coupling_size_MHz": 85.3, "highest_NQR_line_MHz": 22.8}, "P1": {"Vzz_1e21_V_per_m2": 3.86, "asymmetry": 0.7}, "P2": {"Vzz_1e21_V_per_m2": 2.34, "asymmetry": 0.68}}}, "ground_state": {"method": "r²SCAN", "program": "dft", "energy_above_hull_meV_per_atom": 0, "magnetic_order": "none"}, "notes_on_the_results": {"notes": ["By Löwdin's projections, Mo's d orbitals hold 5.38 electrons, and dxy + dx²−y² − (dxz + dyz)/2 − dz² is −0.32, with z along the axis of Vzz. These counts move charge from anions to cations, so they compare only between sites with like neighbours, and to about 0.03 electron. A positive imbalance makes Vzz more positive, but uneven p orbitals, which aren't counted, often outweigh it.", "At Ru1, Ru2, Ru3, P1 and P2, a coarser mesh of k-points may change the gradient by up to a quarter, or by 0.04 × 10²¹ V/m² where it is small.", "Where the asymmetry is near 1, Vzz's sign and axis say little."]}, "run_times": {"this_property": ["r²SCAN single point with electric field gradients (12 atoms, 1,152 k-points): 26 s on 16 vCPUs (AMD EPYC).", "r²SCAN single point with electric field gradients (12 atoms, 540 k-points): 34 s on 4 vCPUs (AMD EPYC).", "r²SCAN single point (12 atoms, 540 k-points): 50 s on 4 vCPUs (AMD EPYC).", "Together these used 13 vCPU-minutes."]}}